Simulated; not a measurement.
{"formula": "CeZr2MoO8", "space_group": "Cmmm", "property": "orbital make-up of the electronic states", "method": {"name": "r²SCAN+U (U = 1 eV on Ce and 2.7 eV on Mo), with Löwdin's projections of the states", "program": "dft", "known_error": "We haven't tested it with a U on an f shell, and without a U another choice of orbitals often changes a share by 10 to 60% of itself, and typically moves a centre by 0.1 eV, or by 0.3 for an early metal's d and 0.7 for a metal's p."}, "notes": ["The DFT code projects the states on free atoms' orbitals, made orthogonal by Löwdin's method, and our own script averages over energy, so counts and shares are approximate.", "A shell's centre is the mean energy of the middle 80% of its filled states, over all its element's atoms, and its marks are the means around their 10% and 90% points. Its count includes its share of the bonds, so a formally empty shell has one too.", "What a shell has below the lowest energy that is counted, as in the 2s bands of N, O and F, is left out, so its count can be short.", "Energies are from the valence-band top, and states are counted down to −12 eV. A shell may have gaps between its marks, so its centre is a mean and needn't be a level. Weight in a distant band can pull a mark far out, and the centre too.", "The U lowers the filled states of the shell that it acts on and raises the empty ones, so these figures depend on its size.", "The shares of the highest filled and the lowest empty state are means over any states that are degenerate with them. Those within 0.3 eV can differ, since a flatter band nearby can outweigh that state.", "The rest of the states lies in shells that aren't named, such as most elements' outer s, or in no orbital, as between the atoms. Most metals' empty p shells aren't projected on, so their neighbours' counts and shares take in part of that weight.", "The d shell of Ce is wide enough to take in part of the neighbours' states, so its weight in the filled states can be too high.", "These states are calculated without spin–orbit coupling, which would split Ce 4f.", "The remaining notes are on the crystal's structure and ground state.", "The gap in r²SCAN+U may be too narrow, but a U on Mo or W can also open a gap in a crystal that is really a metal.", "r²SCAN+U can choose the wrong magnetic order, or give one to a crystal that really has none."], "caution": "The crystal's structure or ground state is in some doubt; see the notes after the results.", "structure": {"cell": {"a": 6.926, "b": 6.935, "c": 6.607}, "sites": [["Ce", "2a", 0, 0, 0], ["Zr", "4l", 0, 0.5, 0.2562], ["Mo", "2d", 0, 0, 0.5], ["O", "4i", 0, 0.3179, 0], ["O", "4j", 0, 0.2964, 0.5], ["O", "8o", 0.1998, 0, 0.272]], "relaxed_in": "r²SCAN+U (U = 1 eV on Ce and 2.7 eV on Mo)", "starting_structure": "a calculated one from the Alexandria database"}, "values": {"filled_shells": {"Ce 5d": {"electrons_per_atom": 1.4, "centre_eV": -4.27, "lower_mark_eV": -5.5, "upper_mark_eV": -2.5}, "Ce 4f": {"electrons_per_atom": 0.9, "centre_eV": -2.42, "lower_mark_eV": -4.1, "upper_mark_eV": -0.4}, "Zr 4d": {"electrons_per_atom": 1.7, "centre_eV": -4.33, "lower_mark_eV": -5.6, "upper_mark_eV": -2.4}, "Mo 4d": {"electrons_per_atom": 3.6, "centre_eV": -3.58, "lower_mark_eV": -5.7, "upper_mark_eV": -0.1}, "O 2p": {"electrons_per_atom": 4.8, "centre_eV": -3.39, "lower_mark_eV": -5.3, "upper_mark_eV": -1.9}}, "shares_within_0.3_eV_of_the_valence_band_top_percent": {"Mo 4d": 48, "O 2p": 37, "Ce 4f": 6, "Zr 4d": 5, "Ce 5d": 1, "the rest": 3}, "shares_within_0.3_eV_of_the_conduction_band_bottom_percent": {"Ce 4f": 93, "Mo 4d": 4, "O 2p": 2, "Zr 4d": 1}, "shares_of_the_highest_filled_state_percent": {"Mo 4d": 50, "O 2p": 40, "Zr 4d": 6, "Ce 5d": 2, "Ce 4f": 1, "the rest": 2}, "shares_of_the_lowest_empty_state_percent": {"Ce 4f": 99}}, "ground_state": {"method": "r²SCAN+U", "program": "dft", "energy_above_hull_meV_per_atom": 120, "magnetic_order": "antiferromagnetic"}, "notes_on_the_results": {"notes": ["The remaining notes are on the crystal's structure and ground state.", "The electrons with a U may settle in several states, and this is the lowest that a search found in this cell."]}, "run_times": {"this_property": ["r²SCAN+U single point with density of states (24 atoms, 60 k-points, 648-point k-mesh for the density of states, spin-polarised): 98 s on 16 vCPUs (Intel Xeon)."]}}